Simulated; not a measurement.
{"formula": "Al2O3", "space_group": "C2/m", "property": "band gap under pressure", "method": {"name": "r²SCAN, from cells of slightly less and more volume with the shape and atoms relaxed, at 0 K", "program": "dft", "known_error": "In our tests of r²SCAN on nine mostly stiff crystals without moments, the gap's dE/d ln V was on average 1.0 eV from the measured one and its dE/dP 7 meV per GPa, though a soft crystal's error per GPa can be many times that."}, "notes": ["The remaining notes are on the crystal's structure and ground state.", "A real form can lie above another if it is made at high pressure or temperature. DFT can also misrank two forms, as r²SCAN puts rutile above anatase, and hcp Co above bcc.", "The gap in r²SCAN is typically 20 to 30% too narrow, by our tests."], "structure": {"cell": {"a": 11.807, "b": 2.909, "c": 5.62, "beta": 104.06}, "sites": [["Al", "4i", 0.0904, 0, 0.2957], ["Al", "4i", 0.342, 0, 0.1828], ["O", "4i", 0.1606, 0, 0.6089], ["O", "4i", 0.1734, 0, 0.067], ["O", "4i", 0.4951, 0, 0.7572]], "relaxed_in": "r²SCAN", "starting_structure": "a measured one from the Crystallography Open Database"}, "values": {"gap_slope_with_pressure_meV_per_GPa": 44.8, "gap_slope_with_log_volume_eV": -9.13, "least_direct_gap_slope_with_log_volume_eV": -9.99, "hydrostatic_bulk_modulus_GPa": 204}, "measured": ["Measured on Al2O3 (phase not stated): bulk modulus 252 GPa (300 K).", "Measured on Al2O3 (R-3c): bulk modulus 253.5 GPa (295 K, Voigt-Reuss-Hill average of measured elastic constants).", "Measured on Al2O3 (phase not stated): bulk modulus 239 GPa."], "ground_state": {"method": "r²SCAN", "program": "dft", "energy_above_hull_meV_per_atom": 20, "band_gap_eV": 5.55, "magnetic_order": "none"}, "notes_on_the_results": {"notes": ["With 2% less and more volume (steps of 0.02 in ln V), and the shape and atoms relaxed, the pressure changes by +4.23 and −3.93 GPa, which is a bulk modulus of 204 GPa. Each 1% of volume changes a by 0.42%, b by 0.31% and c by 0.27%, and the angles too.", "The r²SCAN gap changes by +184 meV when squeezed and by −181 meV when stretched, so dE/d ln V is −9.13 eV and dE/dP is 44.8 meV per GPa.", "The least direct gap changes by +201 meV when squeezed and by −199 meV when stretched, so its dE/d ln V is −9.99 eV and its dE/dP is 49.0 meV per GPa.", "The remaining notes are on the crystal's structure and ground state.", "The crystal lies 20 meV per atom above another structure of this formula, a measured one (COD 2300448) in space group R-3c."]}, "run_times": {"this_property": ["r²SCAN relaxation in a fixed cell, 7 runs (10 atoms, 450 k-points): from 9 s (3 steps) to 26 s (5 steps) on 16 vCPUs (AMD EPYC), summing to 1.9 min.", "r²SCAN single point with band energies, 3 runs (10 atoms, 96 k-points): from 7 s (bands at 61 k-points) to 10 s (bands at 86 k-points) on 4 vCPUs (AMD EPYC), summing to 27 s.", "Together these used 32 vCPU-minutes."]}}